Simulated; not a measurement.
{"formula": "BaAg2MgV2O8", "space_group": "P-3", "property": "surface energy and band edges", "of": {"face": "(0 0 0 1)", "termination": "half a plane of Ba, with O at 0.13 Å beneath it as cut"}, "method": {"name": "r²SCAN on a slab, with HSE06 for the band edges that are marked so", "program": "dft", "known_error": "In our tests on ten faces, ionisation energies were on average 0.4 eV off in HSE06 and 0.8 in r²SCAN, and up to 1.1 and 1.7 too low (MgO), and seven faces' affinities 0.3 and 0.4 eV off on average, and up to 0.9 and 1.2; the surface energy is untested."}, "notes": ["The band edges are the crystal's own, and leave out the face's states in the gap.", "The cut leaves half of one plane on each side, and a face that ends in a whole plane can have very different values.", "The cut breaks 22.8 Ba–O (2.86 to 3.18 Å) and 7.6 Ag–O (2.42 Å) bonds per nm², for the two new faces together.", "The slab is bare and stoichiometric. A learned potential (PET-OMat) chose its cut and starting positions, from which r²SCAN relaxed it, with its middle held. A reconstruction may have been missed.", "The remaining notes are on the crystal's structure and ground state.", "r²SCAN puts Cu's and Ag's filled d levels too high, so such a compound's gap is typically 0.8 to 1.5 eV too narrow, and can close."], "values": {"surface_energy_J_per_m2": 0.65, "ionisation_energy_eV": 5.18, "electron_affinity_eV": 1.92, "ionisation_energy_hse06_eV": 5.94, "electron_affinity_hse06_eV": 1.51, "gap_at_face_eV": 3.03, "empty_surface_states_below_conduction_bottom_eV": 0.24, "tensile_surface_stress_averaged_over_directions_N_per_m": 0.6, "outer_atoms_move_out_from_slab_middle_A": {"Ba": -0.27}}, "structure": {"cell": {"a": 5.509, "c": 7.215}, "sites": [["Ag", "2d", "1/3", "2/3", 0.3175], ["Ba", "1a", 0, 0, 0], ["Mg", "1b", 0, 0, 0.5], ["V", "2d", "1/3", "2/3", 0.7489], ["O", "2d", "1/3", "2/3", 0.9815], ["O", "6g", 0.0897, 0.3331, 0.6757]], "relaxed_in": "r²SCAN", "starting_structure": "a calculated one from the Materials Cloud three-dimensional crystals database, as copied in the data set Massive Atomic Diversity", "slab": {"atoms": 84, "thickness_A": 21.6, "surface_cell": {"a": 5.51, "b": 9.54, "gamma": 90.0}}}, "ground_state": {"method": "r²SCAN", "program": "dft", "energy_above_hull_meV_per_atom": 0, "magnetic_order": "none"}, "run_times": {"this_property": ["The learned potential PET-OMat, first guess at the structure, which DFT may not use (14 atoms): 10 s on 4 vCPUs (AMD EPYC).", "The learned potential PET-OMat, screening and relaxations of candidate slabs, 3 runs (at most 128 atoms): from 1.9 min (1 face) to 11 min (13 faces) on 16 vCPUs (AMD EPYC), summing to 20 min.", "r²SCAN relaxation in a fixed cell, 8 runs (cell with vacuum): from 26 s (42 atoms, 9 k-points, 7 steps) to 72 s (84 atoms, 6 k-points, 8 steps) on 16 vCPUs, summing to 5.7 min.", "r²SCAN single point, 13 runs: from 7 s (28 atoms, 48 k-points) to 40 s (84 atoms, 12 k-points, cell with vacuum) on 16 vCPUs, summing to 4.8 min.", "r²SCAN single point, 2 runs (14 atoms): 9 s (81 k-points) and 11 s (72 k-points) on 4 vCPUs.", "r²SCAN single point with band energies, 4 runs (cell with vacuum): from 50 s to 72 s (both of those: 70 atoms, 12 k-points, bands at 29 k-points) on 16 vCPUs, summing to 4.2 min.", "r²SCAN single point with band energies, 2 runs (14 atoms, bands at 1 k-point): 4 s (24 k-points) and 4 s (36 k-points) on 4 vCPUs (AMD EPYC).", "HSE06 single point with band energies (14 atoms, 24 k-points, bands at 2 k-points): 15 s on 16 vCPUs (AMD EPYC).", "HSE06 single point, 4 runs (cell with vacuum): from 54 s (42 atoms, 6 k-points) to 1.8 min (56 atoms, 4 k-points) on 16 vCPUs, summing to 5.5 min.", "Together these used 11 vCPU-hours.", "These runs were for 4 cuts of its faces together."]}}